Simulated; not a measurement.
{"formula": "FrNaH2", "space_group": "P4/nmm", "property": "relaxed structure and formation energy", "method": {"name": "r²SCAN", "program": "dft", "known_error": "On compounds other than oxides and halides in our tests, it missed measured formation enthalpies by 0.06 eV per atom and volumes by 1.6% on average."}, "notes": ["A learned potential took the relaxation's first steps, and DFT finished it. No distortion of lower symmetry was looked for, except any that an order of spins or orbitals brings, so the crystal may be unstable against one.", "The values with spin–orbit coupling rest on a further run, with no atom moved. All the others leave it out.", "The hull is built from a list of measured and predicted phases of these elements, in the same method. Most of those were relaxed by a learned potential and then loosely by DFT, which in a few left the potential's cell as it was.", "The formation energy leaves out zero-point energy, which matters with so much hydrogen.", "A label such as H1 counts that element's sites, in the structure's order.", "The formation energy is relative to bcc Fr (a calculated form, as the solid has never been made), bcc Na and H₂ molecules.", "Our list of phases has no other structure of this formula, so none was compared.", "Nearly all the compounds of Fr from which the hull is built are copies of like elements' compounds, so a missing competing phase is likelier than usual.", "Francium has no stable isotope, so this crystal is radioactive.", "The gap in r²SCAN is typically 20 to 30% too narrow, by our tests."], "structure": {"origin_choice": 2, "cell": {"a": 4.552, "c": 9.042}, "sites": [["Fr", "2c", 0.25, 0.25, 0.3192], ["Na", "2c", 0.25, 0.25, 0.9213], ["H", "2a", 0.75, 0.25, 0], ["H", "2c", 0.25, 0.25, 0.6714]], "relaxed_in": "r²SCAN", "before_relaxation": {"source": "a guess, made by putting other elements into another crystal's structure, with its cell estimated from like compounds, by learned potentials and a fit to DFT's volumes", "space_group": "P4/nmm", "origin_choice": 2, "cell": {"a": 4.581, "c": 9.1}, "sites": [["Fr", "2c", 0.25, 0.25, 0.3169], ["Na", "2c", 0.25, 0.25, 0.9211], ["H", "2a", 0.75, 0.25, 0], ["H", "2c", 0.25, 0.25, 0.6709]]}}, "values": {"formation_energy_eV_per_atom": -0.235, "energy_above_hull_meV_per_atom": 3, "band_gap_eV": 3.01, "gap_is_direct": false, "least_direct_gap_eV": 3.16, "density_g_per_cm3": 4.4, "volume_Å3_per_atom": 23.42, "magnetic_order": "none", "formation_energy_with_spin_orbit_eV_per_atom": -0.237, "band_gap_with_spin_orbit_eV": 3.01, "least_direct_gap_with_spin_orbit_eV": 3.15, "dimensions_of_bonding": 3, "is_polar": false, "nearest_neighbours_Å": {"Na–H": 2.26, "Fr–H": 3.18}, "neighbours": {"Fr": "5 H (1 at 3.18 and 4 at 3.22 Å) [FrH₅ square pyramid]", "Na": "5 H (1 at 2.26 and 4 at 2.38 Å) [NaH₅ square pyramid]", "H1": "4 Na at 2.38 Å", "H2": "1 Na at 2.26 Å and 5 Fr (1 at 3.18 and 4 at 3.22 Å)"}, "shortest_distances_of_other_pairs_Å": {"Na–Na": 3.52, "Fr–Na": 3.6}, "lowest_mixture_of_other_formulas": [{"formula": "FrH", "space_group": "Fm-3m", "share_of_atoms": 0.5, "formation_energy_eV_per_atom": -0.188, "structure_is_by_analogy": true}, {"formula": "NaH", "space_group": "Fm-3m", "share_of_atoms": 0.5, "formation_energy_eV_per_atom": -0.288, "structure_is_from": "the Materials Project"}], "energy_above_that_mixture_meV_per_atom": 3}, "notes_on_the_results": {"notes": ["Through its 5 H, Na shares edges with 4 Na, and corners with 4 Na (Na–H–Na 145°). That count leaves out Fr.", "The relaxed crystal is itself among the listed phases, one built by analogy with a form of CsNaH₂.", "No moments survive from a start with parallel spins.", "The band gap is indirect, from Z to a point near k = (0.48, 0, 0). The least direct gap lies at a point near k = (0.48, 0, 0). Here k is in the reciprocal axes of the conventional cell."]}, "run_times": {"relaxation_and_ground_state": ["The learned potential PET-MAD, first guess at the structure, which DFT may not use (8 atoms): 13 s on 4 vCPUs (AMD EPYC).", "r²SCAN single point, 3 runs (8 atoms): from 4 s (36 k-points) to 15 s (75 k-points, spin-polarised) on 4 vCPUs (Intel Xeon), summing to 30 s.", "r²SCAN relaxation (8 atoms, 75 k-points, 6 steps): 24 s on 4 vCPUs (Intel Xeon).", "r²SCAN single point with band energies, 3 runs (8 atoms, 75 k-points): from 7 s (bands at 7 k-points) to 11 s (bands at 59 k-points) on 4 vCPUs (Intel Xeon), summing to 27 s.", "r²SCAN+SOC single point with band energies (8 atoms, 36 k-points, bands at 13 k-points): 39 s on 4 vCPUs (Intel Xeon).", "Together these used 8.9 vCPU-minutes."]}}